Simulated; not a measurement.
{"formula": "HgBeS2", "space_group": "I-42d", "property": "point defect", "of": {"defect": "N on S's site"}, "method": {"name": "HSE06 supercell at one k-point, with the atoms held where r²SCAN left them after a search in PBEsol, and corrected for its size", "program": "VASP 6.6.1, with our DFT code for the band gap and the permittivities, and pydefect 0.10.1 for the correction"}, "notes": ["Charges from +1 to −1 were calculated, in a supercell of 48 atoms whose images lie 10.1 Å apart. There, at one mean-value k-point, away from Γ, VASP relaxed ten defect structures with PBEsol, and then, with r²SCAN, the best at each charge that the defect held. A relaxation stops, often at its first step in the second functional, once it is predicted to gain under 4 meV more in the first or 8 meV in the second, and that gain is counted. One that runs out of steps may have up to 50 meV left. The size correction (after Kumagai and Oba) uses a static permittivity of 12.8 to 19.1 by axis.", "VASP then ran HSE06 on four of the defect's structures and on the perfect cell, with the atoms held. Those are the states that were stable in r²SCAN or might become so, and the hybrid hasn't tested any other charge. The valence-band top is the perfect cell's highest level, moved by r²SCAN's step from its k-point to the true top, and the gap of 2.5 eV is HSE06's by our DFT code. These values leave out spin–orbit coupling, which hardly changes the ground state's gap.", "Only the nearest neighbours are listed, so longer bonds may be left out.", "The remaining notes are on the crystal's structure and ground state.", "The gap in r²SCAN is typically 20 to 30% too narrow, by our tests."], "caution": "Some of these results are doubtful; see the notes after them.", "values": {"host_band_gap_eV": 2.5, "stable_charges": [1, -1], "transition_levels": [{"charges": "+1/-1", "above_valence_band_eV": 0.71, "below_conduction_band_eV": 1.78}]}, "structure": {"cell": {"a": 5.481, "c": 10.228}, "sites": [["Hg", "4a", 0, 0, 0], ["Be", "4b", 0, 0, 0.5], ["S", "8d", 0.3182, 0.25, 0.125]], "relaxed_in": "r²SCAN", "starting_structure": "a calculated one from the Alexandria database"}, "ground_state": {"method": "r²SCAN", "program": "our DFT code", "energy_above_hull_meV_per_atom": 45, "magnetic_order": "none"}, "notes_on_the_results": {"notes": ["As the Fermi level rises through the gap, the defect's charge goes from +1 to −1. (+1/−1) lies 0.71 eV above the valence-band top and 1.78 eV below the conduction-band bottom. It takes more than one electron at once (negative U), and there the charge 0 lies 0.13 eV higher.", "Counting from the valence-band top, the study from r²SCAN's energies, in the same gap, has (+1/−1) at 0.61 eV.", "At a charge of −1, it has 2 Be at 1.66 Å and 2 Hg at 2.25 Å, where S had 2 Be at 2.12 Å and 2 Hg at 2.56 Å. At a charge of +1, it has 2 Be at 1.69 to 1.74 Å, 1 S at 1.80 Å and 1 Hg at 2.31 Å, where S had 2 Be at 2.12 Å and 2 Hg at 2.56 Å (of which 1 Hg is now 3.88 Å away), and lies 0.9 Å off the site, and one S atom has moved 0.8 Å towards the defect's site.", "HSE06 often makes so wide a gap too narrow, by a few tenths of an eV or, in the widest, by over 2 eV, so levels may lie further from one edge or both than is given, and one just inside the true gap may be missed."], "on_the_method": {"known_error": "Only two deep acceptors' levels were checked, which were 0.06 and 0.13 eV deeper than measured."}}, "run_times": {"this_property": ["Our DFT code, r²SCAN single point (8 atoms, 75 k-points): 5 s on 4 vCPUs (Intel Xeon).", "Our DFT code, HSE06 single point with band energies (8 atoms, 75 k-points, bands at 1 k-point): 31 s on 16 vCPUs (Intel Xeon).", "Our DFT code, r²SCAN single point with band energies (8 atoms, 147 k-points, bands at 4 k-points): 4 s on 4 vCPUs (AMD EPYC 9R45).", "Our DFT code, r²SCAN DFPT Γ-point phonons, permittivity and Born charges with their ground state (8 atoms, 5×5×5 k-mesh, further k-points of its own for the field's response): 23 s on 16 vCPUs (AMD EPYC).", "Our DFT code, r²SCAN DFPT Γ-point phonons with their ground state (8 atoms, 432 k-points): 28 s on 16 vCPUs (AMD EPYC).", "pydefect, finite-size charge corrections, 20 runs: 1 to 3 s each on 4 vCPUs, summing to 35 s.", "Its runs, timed or not, include those on the perfect crystal, and the semilocal search for the defect's structures."]}}